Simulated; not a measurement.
{"material": "Ag2ScAl", "structure_type": "Heusler", "space_group": "Fm-3m (225)", "method": "Plane-wave PAW DFT, on a perfect, fully ordered crystal. r²SCAN, PBEsol and RPBE each relaxed it at 0 K within its space group, and searched its primitive cell for a lower electronic or magnetic state. Each keeps its own lattice. The main method is r²SCAN, whose lattice and moments any further method takes, with no such search. Spin–orbit coupling is left out unless it's named. The linearised Boltzmann equation was solved with harmonic phonons and their couplings from density-functional perturbation theory. It leaves out thermal expansion, anharmonicity, defects, and scattering by other electrons or by spins. A mean resistivity is that of the mean conductivity. A mean free path is the Fermi surface's ρλ over the resistivity, unless it's weighted by the current.", "lab_check": "This method missed its lab check. At room temperature the main method differed from the measured phonon-limited resistivities of 10 compounds by a factor of 1.6 on average (7 too low). Studies of one compound can differ by 70%. It differed from 16 less certain values, most of which include defects' resistance, by a factor of 1.9 on average (15 too low).", "conventional_cell_by_method": {"r²SCAN": {"a_A": 6.5599}, "PBEsol": {"a_A": 6.5106}, "RPBE": {"a_A": 6.6787}}, "primitive_cell_in_r²SCAN": {"vectors_A": [[0.0, 3.28, 3.28], [3.28, 0.0, 3.28], [3.28, 3.28, 0.0]], "fractional_sites": [["Sc", 0.5, 0.5, 0.5], ["Al", 0.0, 0.0, 0.0], ["Ag", 0.25, 0.25, 0.25], ["Ag", 0.75, 0.75, 0.75]]}, "by_method": {"r²SCAN": {"resistivity_uohm_cm": {"295 K": 17.3, "373 K": 22.1, "673 K": 40.0}, "at_295_K": {"mean_free_path_nm": 8.18, "current_weighted_mean_free_path_nm": 8.84}, "on_the_0_K_Fermi_surface": {"electron_phonon_coupling": 0.331, "transport_coupling": 0.359, "log_mean_phonon_meV": 11.6, "squared_plasma_energy_eV2": 23.6}}, "PBEsol": {"resistivity_uohm_cm": {"295 K": 17.8, "373 K": 22.7, "673 K": 41.3}, "at_295_K": {"mean_free_path_nm": 7.65, "current_weighted_mean_free_path_nm": 8.28}, "on_the_0_K_Fermi_surface": {"electron_phonon_coupling": 0.339, "transport_coupling": 0.368, "log_mean_phonon_meV": 11.1, "squared_plasma_energy_eV2": 23.6}}, "RPBE": {"resistivity_uohm_cm": {"295 K": 19.6, "373 K": 25.0, "673 K": 44.9}, "at_295_K": {"mean_free_path_nm": 7.29, "current_weighted_mean_free_path_nm": 7.85}, "on_the_0_K_Fermi_surface": {"electron_phonon_coupling": 0.347, "transport_coupling": 0.374, "log_mean_phonon_meV": 10.9, "squared_plasma_energy_eV2": 21.7}}, "r²SCAN with spin–orbit coupling": {"resistivity_uohm_cm": {"295 K": 17.7, "373 K": 22.6, "673 K": 40.9}, "at_295_K": {"mean_free_path_nm": 7.99, "current_weighted_mean_free_path_nm": 8.65}, "on_the_0_K_Fermi_surface": {"electron_phonon_coupling": 0.337, "transport_coupling": 0.366, "log_mean_phonon_meV": 11.6, "squared_plasma_energy_eV2": 23.5}}}, "mean_resistivity_at_295_K": {"range_across_methods_as_percent_of_their_mean": 13.0, "over_copper's_in_the_same_functional": {"r²SCAN": 10.4, "PBEsol": 10.9, "RPBE": 10.5, "r²SCAN with spin–orbit coupling": 10.7}}, "convergence_in_r²SCAN_at_295_K": {"meshes": {"electrons": [16, 16, 16], "phonons": [4, 4, 4], "scattering": [16, 16, 16]}, "compared_with": "only a scattering mesh of half the divisions", "largest_change_of_the_resistivity_along_an_axis_percent": -0.1}, "run_times": ["r²SCAN relaxation of the crystal, with a search for lower electronic states, in the DFT code (4 atoms): 37 s on 32 vCPUs (Intel Xeon).", "PBEsol relaxation of the crystal, with a search for lower electronic states, in the DFT code (4 atoms): 15 s on 32 vCPUs (AMD EPYC).", "RPBE relaxation of the crystal, with a search for lower electronic states, in the DFT code (4 atoms): 29 s on 32 vCPUs (AMD EPYC).", "r²SCAN phonons and phonon-limited resistivity, in the DFT code, 2 runs (4 atoms): 272 to 298 s each on 32 vCPUs (AMD EPYC).", "PBEsol phonons and phonon-limited resistivity, in the DFT code, 2 runs (4 atoms): 182 to 251 s each on 32 vCPUs (AMD EPYC).", "RPBE phonons and phonon-limited resistivity, in the DFT code, 2 runs (4 atoms): 261 to 286 s each on 32 vCPUs (AMD EPYC, Intel Xeon).", "r²SCAN with spin–orbit coupling phonons and phonon-limited resistivity, in the DFT code, 2 runs (4 atoms): 1,312 to 1,570 s each on 32 vCPUs (AMD EPYC)."]}